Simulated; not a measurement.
{"formula": "CeAgSb2", "space_group": "P4/nmm", "property": "optical response and colour of a metal", "method": {"name": "r²SCAN+rVV10", "program": "dft", "known_error": "In our tests on 21 metals, its reflectance near 633 nm missed the measured one by 4 percentage points in the median, but by 19 to 28 in copper, TiN and AuAl₂, and in an earlier test by 38 in VN."}, "notes": ["The spectrum is that of independent particles, without local fields or spin–orbit coupling. The free electrons' damping isn't calculated, but taken as 0.1 eV. The transitions between bands are smeared by 0.1 eV, and their lifetimes, which would smooth peaks and dips, are left out.", "A reflectance is a flat surface's at normal incidence, and the colour is that of its mirror reflection in daylight. They and ε are means over polarisations. The film is free-standing and has that mean ε, and the sunlight is AM1.5G. The sphere is far smaller than the wavelength, and a value for a range is a mean over photon energy.", "The lowest plasmon is taken as the first energy at which ε₁ rises through zero with an ε₂ under 2, or under 5 if that zero is sharp. The strongest peak of energy loss can lie far higher. Over 8 eV ε₁ often grazes zero, so the plasmon can be many eV wide, and another zero could have counted. Its energy hasn't been tested against measurement.", "The remaining notes are on the crystal's structure and ground state.", "r²SCAN leaves the 4f electron of trivalent Ce at the Fermi level, which can make an insulator a metal. A partly filled 4f shell has several states in r²SCAN, and a calculation can end in one that is up to 0.1 eV per atom above the lowest.", "r²SCAN+rVV10 can give a metal moments that are too large, or that the real one lacks, and can choose the wrong order."], "caution": "The crystal's structure or ground state is in some doubt; see the notes after the results.", "structure": {"origin_choice": 2, "cell": {"a": 4.359, "c": 10.762}, "sites": [["Ce", "2c", 0.25, 0.25, 0.2634], ["Ag", "2a", 0.75, 0.25, 0], ["Sb", "2b", 0.75, 0.25, 0.5], ["Sb", "2c", 0.25, 0.25, 0.8263]], "relaxed_in": "r²SCAN+rVV10", "starting_structure": "a measured one from the Crystallography Open Database"}, "values": {"unscreened_plasma_energy_of_free_electrons_eV": 3.26, "polarisation_of_plasmon_and_onset": "across c", "lowest_plasmon_eV": 13.22, "interband_onset_eV": null, "reflectance_percent": {"450 nm": 47, "550 nm": 48, "633 nm": 48, "650 nm": 48}, "permittivity_at_633_nm": {"ε1": 5.9, "ε2": 17}, "interband_ε2": {"0.5 eV": 44, "0.75 eV": 21, "1 eV": 16, "1.25 eV": 16, "1.5 eV": 15, "2 eV": 17, "3 eV": 14, "5 eV": 8.1}, "colour_CIELAB": {"L*": 74, "a*": 1, "b*": 0, "C*": 1}, "sunlight_absorbed_by_an_opaque_piece_percent": 48, "daylight_through_a_10_nm_film_percent": 27, "width_of_hyperbolic_range_eV": null, "absorption_of_a_small_sphere_in_water_um2_per_um3": {"400 to 700 nm": 14, "700 to 1350 nm": 6.3}, "mean_interband_ε2_from_800_to_2500_nm": 20}, "ground_state": {"method": "r²SCAN+rVV10", "program": "dft", "energy_above_hull_meV_per_atom": 0, "magnetic_order": "antiferromagnetic", "kind_of_order_is_decided_in_this_method": false}, "notes_on_the_results": {"notes": ["The DFT code found the electrons' ground state again for the spectrum, with its own PAW datasets, at the structure that an earlier build had relaxed. The spectrum's ε₁ includes, at each photon energy, the part from the empty bands above those that are summed, and from the atoms' cores where their datasets allow that.", "The free electrons' plasma energy is 3.26 eV (3.9 across c and 0.9 along c). The plasmon is given for light polarised across c, where the crystal conducts best. That polarisation's ε₁ first rises through zero at 1.46 eV, but with an ε₂ of 15 that is too damped to count as a plasmon. The lowest zero that is sharp, or has little loss, is the plasmon at 13.22 eV.", "For light polarised across c, the ε₂ of the transitions between bands is already over 1 at 0.3 eV, the lowest energy that is looked at, so no onset is given. A clear window, in which it stays under 1 just above the plasmon, is looked for only where the plasmon lies under 5 eV.", "The absorption of a small sphere of it in water has no strong, clear peak between 0.5 and 5 eV, but rises to 64 μm² per μm³ by 5 eV. The sphere's plasmon needs ε₁ near −3.5 and a small ε₂.", "From 0.37 eV to 0.89 eV the crystal is hyperbolic: ε₁ is negative for one polarisation and positive for another, and in both larger in size than ε₂. The loss matters least at 0.52 eV, where ε is −76 + 67i across c and 20 + 10i along c. Its lower end is set by the negative ε₁, and just beyond it ε is −164 + 165i across c. Its upper end is set by the negative ε₁, and just beyond it ε is −19 + 20i across c.", "r²SCAN+rVV10 puts the filled d bands of Ag too high, so any transitions from them begin too low, in a true metal by some tenths of an eV. These are the figures of the magnetic order that is given, and can change much with that order. The plasma energy and colour can be far off if the moments are false. Correlation, which makes the electrons of a narrow f band heavier, is left out, so the real plasma energies are probably lower. r²SCAN+rVV10 misplaces the f levels of Ce, so the transitions from or to them are unreliable.", "The order of its spins splits polarisations that the structure makes alike, so its contrast between polarisations and any hyperbolic range may owe something to that order, and aren't given as values.", "ε₁ only grazes zero at the plasmon of 13.22 eV, so a small change in ε₁ would remove that crossing. At energies just above the plasmon it stays under 0.04, and it turns negative again at 13.56 eV. Its widest positive stretch after that is from 14.15 eV to the spectrum's end, at 22.57 eV.", "The remaining notes are on the crystal's structure and ground state.", "The magnetic order is undecided, since the states that were compared may fill their orbitals differently."]}, "run_times": {"this_property": ["r²SCAN+rVV10 single point with independent-particle optics (16 atoms, 216 k-points, 165 empty bands, k·p interpolation between the k-points, spin-polarised): 5.6 min on 16 vCPUs (Intel Xeon)."]}}